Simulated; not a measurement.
{"formula": "La4GaGe3", "space_group": "Pmm2", "property": "plasma frequency and Fermi velocity", "method": {"name": "r²SCAN", "program": "The DFT code and BoltzTraP2 26.3.1", "known_error": "In our tests on 28 metals, its plasma frequencies missed the measured ones by 13% in the median and were mostly too high, most of all in the magnets Fe and FeSn, at 1.7 and 2.6 times the measured."}, "notes": ["BoltzTraP2 interpolated the bands from 616 irreducible k-points. The sums over the Fermi surface are at 300 K, without spin–orbit coupling. The plasma frequency is Drude's, unscreened. All electrons are taken to have one mean free path λ, which isn't calculated. Correlations that make electrons heavier are left out.", "These are the figures of the magnetic order that is given, and can change much with that order.", "The remaining notes are on the crystal's structure and ground state.", "r²SCAN can give a metal moments that are too large, or that the real one lacks, and can choose the wrong order."], "values": {"plasma_frequency_eV": 2.31, "rms_fermi_velocity_1e5_m_per_s": 3.54, "resistivity_times_mean_free_path_1e-16_ohm_m2": 34.9, "lowest_plasma_frequency_eV": 0.87, "highest_plasma_frequency_eV": 3.56, "resistivity_times_mean_free_path_along_best_axis_1e-16_ohm_m2": 15.0, "resistivity_times_mean_free_path_along_worst_axis_1e-16_ohm_m2": 267}, "structure": {"cell": {"a": 4.163, "b": 4.573, "c": 11.476}, "sites": [["La", "1a", 0, 0, 0], ["La", "1b", 0, 0.5, 0.4996], ["La", "1c", 0.5, 0, 0.2822], ["La", "1d", 0.5, 0.5, 0.7816], ["Ga", "1a", 0, 0, 0.7104], ["Ge", "1b", 0, 0.5, 0.2148], ["Ge", "1c", 0.5, 0, 0.5695], ["Ge", "1d", 0.5, 0.5, 0.0674]], "relaxed_in": "r²SCAN", "starting_structure": "a calculated one from the Alexandria database"}, "ground_state": {"method": "r²SCAN", "program": "dft", "energy_above_hull_meV_per_atom": 40, "magnetic_order": "antiferromagnetic"}, "notes_on_the_results": {"notes": ["The plasma frequency is 3.56 eV along a, 1.61 along b and 0.87 along c, with a root mean square of 2.31. On their own k-mesh, these sums have 0.45 states per eV and atom at the Fermi level.", "The resistivity times λ is 15.0 × 10⁻¹⁶ Ω m² along a, 64.7 along b and 267 along c, with a harmonic mean of 34.9."]}, "run_times": {"this_property": ["r²SCAN single point with band energies, 7 runs (16 atoms, 216 k-points, spin-polarised): from 62 s (bands at 51 k-points) to 6.2 min (bands at 616 k-points) on 16 vCPUs (AMD EPYC), summing to 24 min.", "BoltzTraP2, band interpolation and Boltzmann transport, 4 runs (16 atoms, 20 bands): from 4 s (51 irreducible k-points) to 7 s (616 irreducible k-points) on 4 vCPUs (AMD EPYC), summing to 19 s.", "Together these used 6.4 vCPU-hours."]}}